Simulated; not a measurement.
{"formula": "PtSiSb", "space_group": "Pbca", "property": "point defect", "of": {"defect": "As on Sb's site"}, "method": {"name": "r²SCAN supercell at one k-point, searched from several starting structures in PBEsol, corrected for its size, and set against HSE06's band edges", "program": "VASP 6.6.1, with our DFT code for the band edges and the permittivity, and pydefect 0.10.1 for the correction", "known_error": "This sort of defect wasn't checked systematically, but donors' levels deeper than 0.1 eV were 0.4 eV from measured ones on average, and anion vacancies' 0.6 eV; formation energies were 0.5 eV off for Schottky and Frenkel pairs, nearly all in halides, and a like calculation of neutral oxygen vacancies was 0.8 eV off."}, "notes": ["Charges from +2 to −2 were calculated, in a supercell of 96 atoms whose images lie 12.8 Å apart. There, at one mean-value k-point, away from Γ, VASP relaxed 15 defect structures with PBEsol, and then, with r²SCAN, the best at each charge that the defect held. A relaxation stops, often at its first step in the second functional, once it is predicted to gain under 4 meV more in the first or 8 meV in the second, and that gain is counted. One that runs out of steps may have up to 50 meV left. The size correction (after Kumagai and Oba) uses a static permittivity of 27 to 30 by axis, from our DFT code's perturbation theory with r²SCAN. That functional gives this crystal a direct gap of only 0.39 eV, so the permittivity is a rough one, from a coarse k-mesh that avoids the points of high symmetry.", "An electron that might trap itself beside it wasn't sought. Only the nearest neighbours are listed, so longer bonds may be left out."], "caution": "The crystal's structure or ground state is in some doubt; see the notes after the results.", "structure": {"cell": {"a": 6.358, "b": 6.375, "c": 11.552}, "sites": [["Pt", "8c", 0.0114, 0.1188, 0.1064], ["Si", "8c", 0.1449, 0.7344, 0.5739], ["Sb", "8c", 0.1161, 0.0066, 0.3271]], "relaxed_in": "r²SCAN", "starting_structure": "a measured one from the Crystallography Open Database"}, "values": {"host_band_gap_eV": 0.38, "stable_charges": [0], "transition_levels": [], "formation_energy_with_fermi_level_at_valence_band_top_eV": {"0": 0.22}, "formation_energy_with_fermi_level_in_mid_gap_eV": 0.22, "growth_for_these_energies": {"favours_the_defect": "most", "chemical_potentials_from_elements_at_0_K_eV": {"As": -0.29, "Sb": -0.18}, "in_equilibrium_with": ["solid PtSiAs (structure by analogy)"]}}, "ground_state": {"method": "r²SCAN", "program": "our DFT code", "energy_above_hull_meV_per_atom": 0, "magnetic_order": "none"}, "notes_on_the_results": {"notes": ["Aligned by the mean electrostatic potential, HSE06's valence-band top lies 0.17 eV below r²SCAN's, and its conduction-band bottom level with r²SCAN's, whose gap is 0.21 eV with the supercell's settings. These values leave out spin–orbit coupling, which widens the ground state's gap by 0.02 eV. Unless it is said below, a deep level stays put while those edges move, so its depth changes by that edge's shift.", "The defect is neutral at every Fermi level, with no level in the gap.", "At a charge of 0, it has 1 Si at 2.46 Å and 3 Pt at 2.65 Å, where Sb had 1 Si at 2.61 Å and 3 Pt at 2.72 Å.", "The remaining notes are on the crystal's structure and ground state.", "The ground state's band edges weren't searched for again with spin–orbit coupling, so its gap with that may be too wide.", "Without spin–orbit coupling, a narrow gap in r²SCAN of a compound of Sb, Te, Hg or Tl can be too wide as well as too narrow."]}, "run_times": {"this_property": ["Our DFT code, r²SCAN single point (24 atoms, 18 k-points): 10 s on 4 vCPUs (AMD EPYC).", "Our DFT code, HSE06 single point with band energies, 3 runs (24 atoms, 54 k-points): from 5.7 min (bands at 14 k-points) to 9.5 min (bands at 15 k-points) on 32 vCPUs (AMD EPYC), summing to 22 min.", "Our DFT code, r²SCAN single point with band energies (24 atoms, 75 k-points, bands at 4 k-points): 38 s on 4 vCPUs (AMD EPYC).", "Our DFT code, r²SCAN DFPT permittivity and Born charges with their ground state (24 atoms, 18 k-points): 25 min on 4 vCPUs (AMD EPYC).", "Our DFT code, r²SCAN DFPT Γ-point phonons with their ground state (24 atoms, 18 k-points): 31 min on 16 vCPUs (AMD EPYC).", "pydefect, finite-size charge corrections, 12 runs: 2 s each on 4 vCPUs (AMD EPYC), summing to 24 s.", "Its runs, timed or not, include those on the perfect crystal, and any on an element, but not those behind its hull of competing phases."]}}